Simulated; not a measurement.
{"title": "A matched pair for the selective deposition of Ru: Ru(tmm)(CO)₃, with butanal as the inhibitor, on TiN(100) and on SiO₂", "precursor": "Ru(tmm)(CO)₃ [tricarbonyl(trimethylenemethane)ruthenium]", "inhibitor": "butanal", "co-reactant": "H₂ [hydrogen]", "series": ["Selective deposition: Ru(tmm)(CO)₃ [tricarbonyl(trimethylenemethane)ruthenium], after butanal, on two surfaces. The first is each member in turn, and the second is amorphous SiO₂ with 4.1 OH per nm²", "Selective deposition: each precursor, after butanal, on two surfaces. The first is bare TiN(100), and the second is amorphous SiO₂ with 4.1 OH per nm²", "Selective deposition: Ru(tmm)(CO)₃ [tricarbonyl(trimethylenemethane)ruthenium], after each inhibitor, on two surfaces. The first is bare TiN(100), and the second is amorphous SiO₂ with 4.1 OH per nm²"], "method": "Plane-wave PAW DFT, on periodic slabs. Learned potentials quenched any glass and proposed the poses and paths, and r²SCAN+rVV10 refined the lowest, so it gives the structures, bond lengths and charges. The other functionals' energies are single points on those structures, with hybrids only where the slab has a gap. A lower pose or path may exist, and only a few sorts of first reaction were searched. On a layer those were up to three sorts at what is left of the surface, and one attack on the inhibitor.", "known_errors": "Such calculations failed our test of whether they predict a measured selectivity. A kinetic rule, which we fixed beforehand, turned their energies into a call of growth on one surface, on the other, or with no selectivity. It was right for 22 of 50 published cases (44%), where always saying “no selectivity” is right for 25. Of the 25 selective cases it got 6 and had 3 backwards, and it called 9 of the other 25 selective. Where all the functionals agreed it was right for 19 of 38. On 24 further cases it got 11, as does that same guess. This tests the slabs, the energies and that rule together, and says nothing of any one energy's accuracy. The simpler comparisons of rates that are given here weren't tested themselves, and neither they nor the methods' agreement should be read as a forecast of whether or where a film grows. Each surface is one small, ideal patch, which is taken to stay as it is. A rate is that of the most reactive site that was found, however scarce, so a face with few such sites can seem as reactive as one with many. Steps, grain boundaries, dirt, later reactions, the precursor's decomposition in the gas and the growth of nuclei are left out, so a ratio of first steps' rates isn't a film's selectivity. This method's transition states missed our check against measurements: r²SCAN+rVV10 put 18 of 19, mostly of small molecules on silicon and metals, lower against the gas than experiments do, and was off by 0.38 eV on average (76% of their mean size, or 3.7 decades in a rate at 250 °C), and rev-vdW-DF2 by 0.30 eV (59%). A second check judged r²SCAN+rVV10's mean errors by pass marks that we fixed beforehand. Its measurements are mostly of small molecules, and its desorptions mostly of weakly bound ones, near 200 K. The 55 free-energy barriers to desorption from metals were 22% off, mostly too high, which passes, but is no better than guessing one value for all (rev-vdW-DF2 was 30% off, mostly too low, and misses). Without Au and Ag r²SCAN+rVV10's error is 32%, which would miss. The 31 on bare oxides and graphite were 18% off, which passes (rev-vdW-DF2 was 29% off, and misses). The 20 prefactors of desorption were 1.5 decades off, mostly too high, which only just passes, but is no better than guessing one value for all. The 16 free-energy barriers to a first reaction on metals were 26% off, mostly too low, which misses (rev-vdW-DF2 was 26% off, mostly too low, and misses). The 14 free-energy barriers to a layer's decomposition on metals were 51% off, mostly too high, which misses, and is no better than guessing one value for all (rev-vdW-DF2 was 50% off, and misses). The worst was four times too high, in a perfect layer that left its fragments no free site, and 3 more layers gave no value. The 10 chances that a precursor reacts at a collision were 4.2 decades off, too high in 8, which misses, and is no better than guessing one value for all (rev-vdW-DF2 was 4.0 decades off, too high in 8, and misses). About half of those references are our estimates from the dose that saturates a face, whereas the calculation is for its best site. The 12 chances that H₂ or CH₄ reacts at a collision with a metal were 1.6 decades off, too high in 12, which passes (rev-vdW-DF2 was 1.0 decades off, too high in 10, and passes). The 43 full layers' densities were 27% off, which misses. On metals the outcome was right for 42 of 43 molecules that react on heating, and 18 of 27 that leave whole, which misses. Another 5 of its slowest cases hadn't ended. No rate was checked for a precursor of Mo, Ru or Hf, on a native oxide, or for any precursor on a layer. The SiO₂ slab isn't in its lowest form. The values here count from the slab as it was prepared, unless they say otherwise.", "definitions": "Energies are electronic ones, in eV, with no zero-point term. A binding energy, a top and a reaction energy count from the surface and the molecule apart, and are negative where they lie lower. A reaction's top is its highest saddle, or what stands in for one, and its products may lie higher still. Its barrier is that top above the whole molecule's bound state, as it's given. No barrier was searched between that state and the gas or a path's start, so the desorption barrier is taken as the binding's size. A reaction's values are those of the site where its path was followed, and its product may lie lower at another. A table of the fastest reaction's rates takes each method's own fastest at each temperature. But on a layer each reaction's way in from the gas was followed too, and gives the top where it's the harder step. A layer's loss counts from the intact layer, with any co-reactant apart. It's that of one of the better-held molecules, so a weaker one may go sooner, and the last ones later. A method that has no value for it is given r²SCAN+rVV10's in the fates. Those and the uptakes are a freshly dosed layer's, before any co-reactant. A star marks what is bound to the surface, and ·H a molecule or ligand that has taken up a hydrogen.", "rates": {"about": "Rates are by transition-state theory, from each named method's energies on r²SCAN+rVV10's structures, with a value for each temperature. The spread is the range of the methods' logarithms. rev-vdW-DF2 and optB88-vdW are close kin, so their agreement shows little. Gases are ideal, with their translation, rigid rotation, symmetry number and spin. Calculated vibrations are r²SCAN+rVV10's harmonic ones, of the whole molecule and of the surface's light atoms that it engages. A small imaginary one counts as real, and any under 50 cm⁻¹ is raised to that. Estimated vibrations come from a rule of ours, which turns a gas's rigid motions into soft vibrations and is fitted to calculated ones, so their prefactors are only typical ones. On 919 calculated states, most of them outside that fit, it misses the free energy's thermal part by 12% on average (about 13-fold in a rate at 280 °C), and by far more with bulky ligands, so it's shifted to match a like calculated state where there is one. For a bulky precursor that is bonded or reacting on an insulator's layer, that shift instead comes from fits of ours to how tightly its structure is held, made on about 4,000 calculated states. With each face left out in turn, they miss those states' thermal part by 5% on average (about threefold in a rate at 250 °C). They're less sure in the most crowded states, and at a top that is no saddle. On a conductor's layer the same fits are used, and are less sure, since they were made on insulators. They're corrected there by half of their mean miss on the clean face, for that precursor or else for others. Every site is taken to cover 0.2 nm², to match the calculated one, to ignore its neighbours and to trap each molecule that strikes it while it's empty. Desorption follows from that by detailed balance. “At once” marks a constant over kT/h, about 10¹³ s⁻¹, where this theory fails and no spread is given. A reaction's rate is how fast an unreacted site is converted for good, if that were its only reaction. A product can fall back until its by-product leaves, or until a further step uses it up, which is assumed to take a second. Only the time that a site spends unreacted is counted, so a rate can exceed that step's. A layer's group that leaves as a molecule counts as lost only once it's in the gas. An H atom that splits off an arriving molecule on a metal is assumed not to return. The rate includes the wait for a molecule, so it can't exceed the collisions, and methods that all reach that limit may still differ on the barrier. Tunnelling, other conformers and a weakly bound molecule's free gliding are left out, so the spread isn't the whole error. These are single steps on an ideal face, and not rates of growth.", "celsius": [150, 250, 350], "pressures_Pa": {"precursor": 10, "inhibitor": 100, "co-reactant": 100}}, "surfaces": {"TiN(100)": {"is": "bare TiN(100)", "work_function_eV": {"r²SCAN+rVV10": 2.79}}, "SiO₂": {"is": "amorphous SiO₂ with 4.1 OH per nm²", "note": "This is one patch of 1.5 nm² of one glass, whose sites differ from each other and from other patches'. It has strained small rings, and hollows about 5 Å deep.", "its_form_here": "These are the values of another form of the surface, 0.02 eV below the prepared one in r²SCAN+rVV10, to which it relaxed once a molecule was taken off.", "slab's_band_edges_from_the_vacuum_eV": {"r²SCAN+rVV10": {"highest_filled": -7.92, "lowest_empty": -1.73}, "HSE06-D3(BJ)": {"highest_filled": -8.86, "lowest_empty": -1.55}}}}, "precursor_on_the_clean_surfaces": {"TiN(100)": {"cell": "1.16 nm², 104 atoms before the gas, 3×3 k-points and 540 eV", "whole_molecule": {"held_by": "2 bonds between its C and the face's Ti and 3 bonds between its O and the face's Ti", "shortest_distances_Å": {"its C to the face's Ti": 2.13, "its O to the face's Ti": 2.13}, "its_most_stretched_bond": "C–O, by 8%", "bader_charge_of_the_bound_molecule_e": -1.15, "binding_energy_eV": {"r²SCAN+rVV10": -1.53, "rev-vdW-DF2": -1.04, "optB88-vdW": -1.26, "spread": "0.49 eV (32%)"}, "vibrations": "calculated", "desorption": {"log10_prefactor_per_second_at_250_C": 19.3, "log10_rate_constant_per_second": {"r²SCAN+rVV10": [1.7, 5.1, 7.4], "rev-vdW-DF2": [7.6, 9.9, 11.4], "optB88-vdW": [5.0, 7.8, 9.6], "spread": [5.9, 4.8, 4.0]}}}, "fastest_reaction_by_r²SCAN+rVV10_at_250_C": {"equation": "Ru(tmm)(CO)₃ → Ru(tmm)(CO)₂* + CO*", "doubts": ["Some of these results are doubtful; see the notes after them."], "sort": "scission of its Ru–CO bond", "lengths_at_its_top_Å": {"Ru–C, parting": 2.74}, "bader_charge_of_the_gas's_atoms_at_its_end_e": -1.15, "reaction_energy_eV": {"r²SCAN+rVV10": -1.75, "rev-vdW-DF2": -1.32, "optB88-vdW": -1.57, "spread": "0.43 eV (25%)"}, "vibrations": "calculated", "log10_prefactor_per_second_at_250_C": 13.1, "notes_on_the_results": {"doubts": ["By r²SCAN+rVV10 at 250 °C its product mostly falls back, so its rate rests on the assumed further step, and would be higher if that is quicker, as when its parts move apart on the metal or one of them desorbs.", "Its reaction energy is that of a lower form of the product, to which no way was calculated."]}}, "other_reactions": [{"equation": "Ru(tmm)(CO)₃ → RuC₇H₆O₃*, with new covalent bonds", "r²SCAN+rVV10": {"reaction_energy_eV": -1.32}, "notes_on_the_results": {"doubts": ["At 250 °C its product mostly falls back."]}}, {"equation": "Ru(tmm)(CO)₃ → C₇H₅O₃Ru* + H*, by C–H scission, with the H going to the face's N", "r²SCAN+rVV10": {"reaction_energy_eV": 0.11}, "notes_on_the_results": {"doubts": ["At 250 °C its product mostly falls back."]}}]}, "SiO₂": {"cell": "1.45 nm², 101 atoms before the gas, 1×1 k-points and 540 eV", "whole_molecule": {"held_by": "1 hydrogen bond between its O and the face's H", "shortest_distances_Å": {"its O to the face's H": 2.04}, "bader_charge_of_the_bound_molecule_e": 0.04, "binding_energy_eV": {"r²SCAN+rVV10": -0.86, "rev-vdW-DF2": -0.73, "optB88-vdW": -1.06, "HSE06-D3(BJ)": -0.93, "ωB97M-V": -0.89, "spread": "0.33 eV (38%)"}, "vibrations": "calculated", "desorption": {"log10_prefactor_per_second_at_250_C": 17.6, "log10_rate_constant_per_second": {"r²SCAN+rVV10": [8.8, 10.5, 11.6], "rev-vdW-DF2": [10.3, 11.7, 12.7], "optB88-vdW": [6.3, 8.5, 9.9], "HSE06-D3(BJ)": [7.9, 9.8, 11.0], "ωB97M-V": [8.4, 10.2, 11.4], "spread": [4.0, 3.2, 2.8]}}}, "fastest_reaction_by_r²SCAN+rVV10_at_250_C": {"equation": "O–H* + Ru(tmm)(CO)₃ → O–Ru(CO)₃(tmm·H)*", "doubts": ["Some of these results are doubtful; see the notes after them."], "sort": "addition of the face's O–H to its tmm ligand and its Ru", "lengths_at_its_top_Å": {"O–H, parting": 1.51, "H–C, forming": 1.3, "Ru–O, forming": 3.41}, "bader_charge_of_the_gas's_atoms_at_its_end_e": 0.73, "reaction_energy_eV": {"r²SCAN+rVV10": -1.23, "rev-vdW-DF2": -1.05, "optB88-vdW": -1.39, "HSE06-D3(BJ)": -1.19, "ωB97M-V": -1.33, "spread": "0.34 eV (28%)"}, "vibrations": "calculated", "log10_prefactor_per_second_at_250_C": 12.0, "notes_on_the_results": {"doubts": ["By r²SCAN+rVV10 at 250 °C its product mostly falls back, so its rate rests on the assumed further step, and would be higher if that is quicker.", "Its reaction energy is that of a lower form of the product, to which no way was calculated."]}}, "other_reactions": [{"equation": "Ru(tmm)(CO)₃ → Ru(tmm)(CO)₂* + CO", "doubts": ["Some of these results are doubtful; see the notes after them."], "r²SCAN+rVV10": {"reaction_energy_with_the_by_product_in_the_gas_eV": 0.93}, "notes_on_the_results": {"doubts": ["Its saddle is very loose, or another motion's."]}}]}}, "inhibitor_on_the_clean_surfaces": {"TiN(100)": {"cell": "1.16 nm², 104 atoms before the gas, 3×3 k-points and 540 eV", "whole_molecule": {"held_by": "1 bond between its O and the face's Ti and 1 bond between its C and the face's Ti", "shortest_distances_Å": {"its O to the face's Ti": 1.83, "its C to the face's Ti": 2.26}, "its_most_stretched_bond": "C–O, by 19%", "bader_charge_of_the_bound_molecule_e": -1.01, "binding_energy_eV": {"r²SCAN+rVV10": -1.59, "rev-vdW-DF2": -1.19, "optB88-vdW": -1.39, "spread": "0.40 eV (25%)"}, "vibrations": "calculated", "desorption": {"log10_rate_constant_per_second": {"r²SCAN+rVV10": [0.4, 3.9, 6.2], "rev-vdW-DF2": [5.1, 7.7, 9.4], "optB88-vdW": [2.8, 5.8, 7.9], "spread": [4.7, 3.8, 3.2]}}}, "fastest_reaction_by_r²SCAN+rVV10_at_250_C": {"equation": "butanal → C₄H₇O* + H*, by C–H scission, on the face's metal atoms", "doubts": ["Some of these results are doubtful; see the notes after them."], "sort": "scission of one of its C–H bonds on the face's metal atoms", "lengths_at_its_top_Å": {"C–H, parting": 1.64}, "bader_charge_of_the_gas's_atoms_at_its_end_e": -1.18, "vibrations": "calculated", "log10_prefactor_per_second_at_250_C": 13.5, "notes_on_the_results": {"doubts": ["By r²SCAN+rVV10 at 250 °C its H could return within a second, so its rate holds only if that H is carried off."]}}, "other_reactions": [{"equation": "butanal → C₄H₈O*, with new covalent bonds", "notes_on_the_results": {"doubts": ["At 250 °C its product mostly falls back."]}}, {"equation": "butanal → C₄H₇O* + H*, by C–H scission, with the H going to the face's N", "notes_on_the_results": {"doubts": ["At 250 °C its product mostly falls back."]}}]}, "SiO₂": {"cell": "1.45 nm², 101 atoms before the gas, 1×1 k-points and 540 eV", "whole_molecule": {"held_by": "2 hydrogen bonds between its O and the face's H", "shortest_distances_Å": {"its O to the face's H": 1.8}, "bader_charge_of_the_bound_molecule_e": 0.05, "binding_energy_eV": {"r²SCAN+rVV10": -1.19, "rev-vdW-DF2": -1.14, "optB88-vdW": -1.36, "HSE06-D3(BJ)": -1.23, "ωB97M-V": -1.19, "spread": "0.22 eV (18%)"}, "vibrations": "calculated", "desorption": {"log10_prefactor_per_second_at_250_C": 18.0, "log10_rate_constant_per_second": {"r²SCAN+rVV10": [5.1, 7.6, 9.2], "rev-vdW-DF2": [5.7, 8.1, 9.6], "optB88-vdW": [3.0, 5.9, 7.8], "HSE06-D3(BJ)": [4.6, 7.2, 8.9], "ωB97M-V": [5.1, 7.6, 9.2], "spread": [2.7, 2.2, 1.8]}}}, "fastest_reaction_by_r²SCAN+rVV10_at_250_C": {"equation": "O–H* + butanal → O–(butanal·H)*", "doubts": ["Some of these results are doubtful; see the notes after them."], "sort": "addition of the face's O–H across its C=O bond", "lengths_at_its_top_Å": {"O–H, parting": 1.63, "H–O, forming": 1.02, "C–O, forming": 2.07}, "bader_charge_of_the_gas's_atoms_at_its_end_e": -0.03, "vibrations": "calculated", "log10_prefactor_per_second_at_250_C": 12.4, "notes_on_the_results": {"doubts": ["By r²SCAN+rVV10 at 250 °C its product mostly falls back, so its rate rests on the assumed further step, and would be higher if that is quicker."]}}, "other_reactions": [{"equation": "butanal → C₄H₈O*, with new covalent bonds"}]}}, "inhibitor_layers": {"TiN(100)": {"form": "a layer of C₄H₇O from butanal, held by O–Ti bonds (butanal → C₄H₇O* + ½ H₂)", "molecules_in_the_cell": 10, "molecules_per_nm2": 5.6, "height_Å": 6.5, "bonds_to_the_face": {"O–Ti": {"for_each_molecule": 1.0, "mean_Å": 1.87}, "C–Ti": {"for_each_molecule": 0.2}}, "share_of_the_face_hidden_from_above": 0.99, "widest_opening_from_above_Å": 0.6, "widest_opening_with_one_missing_Å": 0.5, "energy_of_adding_the_first_eV": {"r²SCAN+rVV10": -1.5, "rev-vdW-DF2": -1.24, "optB88-vdW": -1.39, "spread": "0.26 eV (17%)"}, "loss_by_H₂": {"equation": "C₄H₇O* + H₂ → butanal + H*", "doubts": ["Some of these results are doubtful; see the notes after them."], "note": "In r²SCAN+rVV10 its top is crossed far faster than this, and the rate is set by the escape of what leaves.", "reaction_energy_with_the_by_product_adsorbed_eV": {"r²SCAN+rVV10": 0.52, "rev-vdW-DF2": 0.58, "optB88-vdW": 0.53, "spread": "0.06 eV (12%)"}, "reaction_energy_with_the_by_product_in_the_gas_eV": {"r²SCAN+rVV10": 1.76, "rev-vdW-DF2": 1.54, "optB88-vdW": 1.75, "spread": "0.22 eV (12%)"}, "vibrations": "calculated", "log10_rate_per_molecule_per_second": {"r²SCAN+rVV10": [-11.5, -7.4, -4.7], "rev-vdW-DF2": [-8.9, -5.3, -3.1], "optB88-vdW": [-11.4, -7.3, -4.7], "spread": [2.6, 2.1, 1.6]}, "notes_on_the_results": {"doubts": ["The layer is crowded, in that its weakest molecule gains 0.4 eV less than a lone one in r²SCAN+rVV10. Any one molecule's loss can relieve that, so a fast loss may only thin the layer."]}}}, "SiO₂": {"no_layer": "No layer was built, since by r²SCAN+rVV10 the whole molecule leaves within a second even at 100 °C, and no reaction that was found would leave a lasting product within an hour at 1 kPa and up to 400 °C."}}, "precursor_on_a_full_layer": {"TiN(100)": {"cell": "1.78 nm², with 280 atoms in the slab and its layer, 2×2 k-points and a cutoff of 540 eV", "not_searched": ["The clean face's reaction Ru(tmm)(CO)₃ → C₇H₅O₃Ru* + H*, by C–H scission, with the H going to the face's N wasn't searched here.", "The clean face's reaction Ru(tmm)(CO)₃ → RuC₇H₆O₃*, with new covalent bonds wasn't searched here."], "whole_molecule": {"held_by": "no bond or hydrogen bond, going by distances", "shortest_distances_Å": {"its O to an inhibitor's H": 2.54}, "height_of_its_Ru_above_the_undisturbed_layer's_highest_heavy_atom_Å": 1.3, "bader_charge_of_the_bound_molecule_e": -0.02, "binding_energy_eV": {"r²SCAN+rVV10": -0.51, "rev-vdW-DF2": -0.39, "optB88-vdW": -0.65, "spread": "0.26 eV (51%)"}, "vibrations": "estimated", "desorption": {"log10_rate_constant_per_second": {"r²SCAN+rVV10": [12.8, "at once", "at once"], "rev-vdW-DF2": ["at once", "at once", "at once"], "optB88-vdW": [11.1, 12.4, "at once"]}}}, "other_reactions": [{"equation": "[C₄H₇O]* + Ru(tmm)(CO)₃ → [C₄H₇O]Ru(tmm)(CO)₂* + CO, where the inhibitor's group is in square brackets", "doubts": ["Some of these results are doubtful; see the notes after them."], "r²SCAN+rVV10": {"reaction_energy_with_the_by_product_in_the_gas_eV": 2.12}, "notes_on_the_results": {"doubts": ["Its saddle wasn't followed down to the reactants and the products."]}}]}}, "precursor_on_a_layer_with_one_molecule_missing": {"TiN(100)": {"cell": "1.78 nm², with 268 atoms in the slab and its layer, 2×2 k-points and a cutoff of 540 eV", "not_searched": ["The clean face's reaction Ru(tmm)(CO)₃ → C₇H₅O₃Ru* + H*, by C–H scission, with the H going to the face's N wasn't searched here.", "The clean face's reaction Ru(tmm)(CO)₃ → RuC₇H₆O₃*, with new covalent bonds wasn't searched here."], "whole_molecule": {"held_by": "no bond or hydrogen bond, going by distances", "shortest_distances_Å": {"its C to an inhibitor's H": 2.63}, "height_of_its_Ru_above_the_undisturbed_layer's_highest_heavy_atom_Å": 0.6, "bader_charge_of_the_bound_molecule_e": -0.02, "binding_energy_eV": {"r²SCAN+rVV10": -0.58, "rev-vdW-DF2": -0.32, "optB88-vdW": -0.64, "spread": "0.32 eV (55%)"}, "vibrations": "estimated", "desorption": {"log10_prefactor_per_second_at_250_C": 17.6, "log10_rate_constant_per_second": {"r²SCAN+rVV10": [11.9, 13.0, "at once"], "rev-vdW-DF2": ["at once", "at once", "at once"], "optB88-vdW": [11.2, 12.4, "at once"]}}}, "other_reactions": [{"equation": "Ru(tmm)(CO)₃ → Ru(tmm)(CO)₂* + CO*", "r²SCAN+rVV10": {"reaction_energy_eV": 0.63}}]}}, "comparison": {"about": "These are calculated steps on ideal slabs, and no forecast of whether or where a film grows, even where the methods agree. A rule that we built on such steps called 22 of 50 published cases of selective deposition rightly (44%), where always saying “no selectivity” gets 25. What follows comes from the same states as the rates above. The precursor's uptake is how often an empty site gains it for at least a second. Where the bound molecule stays that long, every collision is assumed to count, less any that a calculated saddle before that state turns back. Otherwise it's the collisions times the chance of its likeliest reaction that leaves its central atom there. It has a range where a product can fall back or carry that atom off, or where the whole molecule, if it ignored its neighbours, would fill most sites but leaves within a second, as the further step that uses that state up takes a second or no time. Where r²SCAN+rVV10 has a by-product leave within that second, its calculated exit is the further step, and gives no range. By our own criterion the inhibitor stays where a lone molecule takes the layer's form within 100 s at 100 Pa, and then can't return to the gas within a second. A form that loses an H to a metal, or an acidic one to a bare metallic nitride's N or a metal's adsorbed O (whose hop to the metal is assumed), stays instead unless it's over 0.2 eV uphill in free energy, with that H adsorbed or gone as H₂ at 0.1 Pa, and always where we lack the H's energy. The layer is then taken to be complete, unless heat removes one of its molecules, or takes one over the top of a scission on a metal (other than a β hydrogen's), within a second, which may only thin it, and the precursor then has no rate. Nor has it where a form that wouldn't last crosses such a top, or loses one of two fragments other than H, sooner than it returns to the gas. Otherwise, where no form stays the surface is taken to be clean, though a few molecules may still break there, and where only another form does, whose layer wasn't calculated, the precursor has no rate. A layer is full by our own cut-off on what a further molecule gains, and a missing molecule's site is as it was before the inhibitor came. Further bonds, cross-links and reactions of a molecule's leftover ligands are left out, and only a few sorts of loss were searched. A form that has given off a by-product is assumed not to return, though on a hydroxylated oxide it might, by taking a neighbouring OH's proton.", "the_inhibitor's_fate": {"TiN(100)": {"note": "These leave out its decomposition, which has no calculated rate.", "r²SCAN+rVV10": ["stays unless it decomposes", "stays unless it decomposes", "stays unless it decomposes"], "rev-vdW-DF2": ["stays unless it decomposes", "stays unless it decomposes", "stays unless it decomposes"], "optB88-vdW": ["stays unless it decomposes", "stays unless it decomposes", "stays unless it decomposes"]}, "SiO₂": {"r²SCAN+rVV10": ["reacts too slowly to stay", "reacts too slowly to stay", "reacts too slowly to stay"], "rev-vdW-DF2": ["reacts too slowly to stay", "reacts too slowly to stay", "reacts too slowly to stay"], "optB88-vdW": ["reacts too slowly to stay", "reacts too slowly to stay", "reacts too slowly to stay"], "HSE06-D3(BJ)": ["reacts too slowly to stay", "reacts too slowly to stay", "reacts too slowly to stay"], "ωB97M-V": ["reacts too slowly to stay", "reacts too slowly to stay", "reacts too slowly to stay"]}}, "log10_of_the_precursor's_uptake_on_TiN(100)_over_that_on_SiO₂": {"without the inhibitor": {"r²SCAN+rVV10": [7.6, "6.8 to 8.0", "3.2 to 9.5"], "rev-vdW-DF2": ["5.3 to 7.1", "2.6 to 7.3", "0.3 to 8.0"], "optB88-vdW": [4.2, "1.8 to 5.7", "-0.4 to 6.8"], "spread": [3.4, 5.0, 3.6]}}, "at_250_C": {"the inhibitor": "By r²SCAN+rVV10, on TiN(100) the inhibitor stays unless it decomposes, and on SiO₂ it reacts too slowly to stay. On TiN(100) the layer's form lasts only if the H that it loses is carried off. On TiN(100) no rate is given for the layer's loss by heat.", "without the inhibitor": "By r²SCAN+rVV10, on TiN(100) the precursor is taken up by reacting (Ru(tmm)(CO)₃ → Ru(tmm)(CO)₂* + CO*), at about 10^3 s⁻¹, or at about 10^4 s⁻¹ if the product of another path (Ru(tmm)(CO)₃ → RuC₇H₆O₃*, with new covalent bonds), which can fall back, is used up at once. On SiO₂ the precursor is taken up by reacting (O–H* + Ru(tmm)(CO)₃ → O–Ru(CO)₃(tmm·H)*), at about 10^-4 s⁻¹. Its calculated uptake is at least tenfold faster on TiN(100) by all 3 methods."}}}